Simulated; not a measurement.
{"formula": "Cu3Ag2Al2", "space_group": "C2/m", "property": "orbital make-up of the electronic states", "method": {"name": "r²SCAN, with Löwdin's projections of the states", "program": "our DFT code", "known_error": "In our tests on 61 crystals, our DFT code and VASP agreed within 0.05 eV on a centre and 1 point on a share nine times in ten, but another choice of orbitals often changes a share by 10 to 60% of itself, and typically moves a centre by 0.1 eV, or by 0.3 for an early metal's d and 0.7 for a metal's p."}, "notes": ["Our DFT code projects the states on free atoms' orbitals, made orthogonal by Löwdin's method, and our own script averages over energy, so counts and shares are approximate.", "A shell's centre is the mean energy of the middle 80% of its filled states, over all its element's atoms, and its marks are the means around their 10% and 90% points. Its count includes its share of the bonds, so a formally empty shell has one too.", "Energies are from the Fermi level, and states are counted down to −12 eV, or −17 for Al 3p. A shell may have gaps between its marks, so its centre is a mean and needn't be a level. Weight in a distant band can pull a mark far out, and the centre too.", "Densities of states are of both spins, and are converged to about 5%, except beside narrow peaks and in dips. Those at the Fermi level are averaged over about 0.1 eV, so beside a steep edge they take in its tail.", "The rest of the states lies in shells that aren't named, such as most elements' outer s, or in no orbital, as between the atoms. Most metals' empty p shells aren't projected on, so their neighbours' counts and shares take in part of that weight."], "caution": "The crystal's structure or ground state is in some doubt; see the notes after the results.", "values": {"filled_shells": {"Cu 3d": {"electrons_per_atom": 9.8, "centre_eV": -3.41, "lower_mark_eV": -4.8, "upper_mark_eV": -2.3}, "Ag 4d": {"electrons_per_atom": 9.8, "centre_eV": -5.62, "lower_mark_eV": -6.8, "upper_mark_eV": -4.0}, "Al 3p": {"electrons_per_atom": 2.7, "centre_eV": -3.95, "lower_mark_eV": -7.6, "upper_mark_eV": -0.7}}, "states_at_the_fermi_level_per_eV_per_atom": 0.25, "mean_states_per_eV_per_atom_in_ranges_from_the_fermi_level": {"−1.5 to 0 eV": 0.3, "−0.3 to 0 eV": 0.26, "0 to 0.3 eV": 0.24, "0 to 1.5 eV": 0.2}, "shares_at_the_fermi_level_percent": {"Al 3p": 44, "Cu 3d": 14, "Ag 4d": 6, "the rest": 36}, "states_at_the_fermi_level_per_eV_per_atom_of_its_element": {"Cu 3d": 0.084, "Ag 4d": 0.048, "Al 3p": 0.39}}, "structure": {"cell": {"a": 9.316, "b": 2.971, "c": 7.073, "beta": 94}, "sites": [["Cu", "2a", 0, 0, 0], ["Cu", "4i", 0.2992, 0, 0.8824], ["Ag", "4i", 0.1316, 0, 0.4128], ["Al", "4i", 0.4044, 0, 0.2534]], "relaxed_in": "r²SCAN", "starting_structure": "a calculated one from the Alexandria database"}, "ground_state": {"method": "r²SCAN", "program": "our DFT code", "energy_above_hull_meV_per_atom": 69, "magnetic_order": "none"}, "notes_on_the_results": {"notes": ["Within 1.5 eV of the Fermi level the density of states, per eV and atom and averaged over about 0.1 eV, is highest (0.39) at the lower end of that range. Within 1.5 eV of the Fermi level it is lowest (0.15) at +1.15 eV.", "The remaining notes are on the crystal's structure and ground state.", "The crystal's relaxation moved far from the starting structure."]}, "run_times": {"this_property": ["Our DFT code, r²SCAN single point with density of states (7 atoms, 845 k-points, 5,290-point k-mesh for the density of states): 41 s on 16 vCPUs (AMD EPYC)."]}}